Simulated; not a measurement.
{"formula": "Na2Sr2MoO6", "space_group": "C2/m", "property": "phonon-limited carrier mobility", "of": {"carriers": "electrons"}, "method": {"name": "An attempt at the iterated Boltzmann equation with all phonons and electron–phonon matrix elements in PBEsol at the structure given, dipoles and quadrupoles included, on bands that our own script fitted to HSE06's, with spin–orbit coupling in the bands but not in the permittivities", "program": "ABINIT 10.8.3, and our DFT code for HSE06's bands", "known_error": "In our tests it found imaginary phonons in several crystals that exist at 300 K, among them halides of silver and thallium, and cubic perovskites."}, "notes": ["The remaining notes are on the crystal's structure and ground state.", "The gap in r²SCAN is typically 20 to 30% too narrow, by our tests."], "values": {"drift_mobility_300K_cm2_per_V_s": null}, "structure": {"cell": {"a": 6.091, "b": 10.247, "c": 5.801, "beta": 104.18}, "sites": [["Na", "4g", 0, 0.1379, 0], ["Sr", "4h", 0, 0.338, 0.5], ["Mo", "2c", 0, 0, 0.5], ["O", "4i", 0.2094, 0, 0.2981], ["O", "8j", 0.1773, 0.137, 0.6911]], "relaxed_in": "r²SCAN", "starting_structure": "a calculated one from the Alexandria database"}, "ground_state": {"method": "r²SCAN", "program": "our DFT code", "energy_above_hull_meV_per_atom": 99, "magnetic_order": "none"}, "notes_on_the_results": {"notes": ["No value is given, since the crystal's softest phonons come out imaginary or near zero between the wavevectors that were calculated, either because it is very soft or unstable, or because there are too few of those. PBEsol, which didn't relax this structure and has no long-range dispersion forces, may also be at fault for those phonons.", "The run's numbers follow all the same, and may be far off. Its mobility at 300 K came out at 5.9 cm²/(V s) as a mean over directions, with principal values of 4.5, 6.4 and 6.8. The imaginary phonons, which reach about 1.3i meV, are left out of the scattering. Real phonons near zero energy scatter too strongly, since nothing here stiffens them as the atoms' own motion would at 300 K.", "Of the electrons, 91% lie in one valley at Γ, 4% in one valley at the zone-boundary point k = (0, 1, 0) in the cell's reciprocal vectors (96 meV further from the gap) and 3% in two valleys at the zone-boundary point k = (0.5, 0.5, −0.5) in the cell's reciprocal vectors (121 meV further from the gap). HSE06 can misplace one valley against another by 0.1 eV, which could change the mobility severalfold.", "Averaged over the electrons at 300 K, their conductivity mass is 2.44 mₑ as a mean over directions and their density-of-states mass, for all the valleys together, 2.20 mₑ. The mobility and that conductivity mass imply that they lose their momentum every 8.2 fs.", "With PBEsol's gap widened by 1.34 eV, as much as HSE06 widens it, and without spin–orbit coupling, the electronic permittivity is 3.2 and the static one 11.6 as a mean over directions. The difference between their inverses, 0.23, and the polar phonons' energy set how strongly those of long wavelength scatter. The highest phonon has 86 meV. At shorter wavelengths the scattering keeps more of PBEsol's own screening.", "With a third as many wavevectors for the carriers, the mobility is 5% lower.", "The electrons are scattered so strongly that they may be trapped as polarons and hop. Their mobility would then be far lower than the one calculated."]}, "run_times": {"this_property": ["ABINIT, PBEsol search for band valleys with its ground state (11 atoms, bands with spin–orbit coupling): 2.0 h on 32 vCPUs (AMD EPYC).", "ABINIT, PBEsol DFPT electron–phonon coupling with its ground state and iterative Boltzmann mobilities, completed despite a soft phonon (11 atoms, 3×3×3 q-mesh, k-meshes up to 10×10×12 near the band edge, bands with spin–orbit coupling): 6.7 h on 60 vCPUs (AMD EPYC)."]}}